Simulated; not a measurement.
{"formula": "Mg2AgAu3", "space_group": "P4/mmm", "property": "electric field gradients and quadrupole couplings", "method": {"name": "r²SCAN", "program": "dft", "known_error": "These runs use's own PAW data, which differ from the ground state's."}, "notes": ["The gradients are for atoms at rest. Vzz is the tensor's principal value of largest size. A coupling is the size of eQVzz/h, for the isotope's tabulated quadrupole moment Q (Stone, IAEA, INDC(NDS)-0833, 2021). A site's number counts its element's sites in the structure's order.", "Spin–orbit coupling is left out, which can move the gradients at and beside Au. In our tests it moved some heavy elements' by next to nothing, and Bi's in Bi₂Se₃ by over half."], "caution": "Some of these results are doubtful; see the notes after them.", "structure": {"cell": {"a": 3.313, "c": 9.542}, "sites": [["Mg", "2g", 0, 0, 0.3304], ["Ag", "1a", 0, 0, 0], ["Au", "1d", 0.5, 0.5, 0.5], ["Au", "2h", 0.5, 0.5, 0.1736]], "relaxed_in": "r²SCAN", "starting_structure": "a calculated one from the Alexandria database"}, "values": {"sites": {"Mg": {"Vzz_1e21_V_per_m2": 0.09, "asymmetry": 0.0, "isotope": "25Mg", "quadrupole_coupling_size_MHz": 0.41, "highest_NQR_line_MHz": 0.123}, "Ag": {"Vzz_1e21_V_per_m2": 0.08, "asymmetry": 0.0}, "Au1": {"Vzz_1e21_V_per_m2": -6.79, "asymmetry": 0.0, "Vzz_axis": "along c (towards a neighbouring Au)", "isotope": "197Au", "quadrupole_coupling_size_MHz": 89.8, "highest_NQR_line_MHz": 44.9}, "Au2": {"Vzz_1e21_V_per_m2": -3.35, "asymmetry": 0.0, "Vzz_axis": "along c", "isotope": "197Au", "quadrupole_coupling_size_MHz": 44.3, "highest_NQR_line_MHz": 22.2}}}, "ground_state": {"method": "r²SCAN", "program": "dft", "energy_above_hull_meV_per_atom": 9, "magnetic_order": "none"}, "notes_on_the_results": {"notes": ["At Au1, a coarser mesh of k-points changes the gradient by 7%.", "At Au2, a coarser mesh of k-points changes the gradient by 12%.", "By Löwdin's projections in the DFT code, Au1's d orbitals hold 9.83 electrons, and dxy + dx²−y² − (dxz + dyz)/2 − dz² is +0.01, with z along the axis of Vzz; Au2's d orbitals hold 9.83 electrons, and dxy + dx²−y² − (dxz + dyz)/2 − dz² is 0.00, with z along the axis of Vzz. These counts move charge from anions to cations, so they compare only between sites with like neighbours, and to about 0.03 electron. A positive imbalance makes Vzz more positive, but uneven p orbitals, which aren't counted, often outweigh it.", "The gradient at Au1 and Au2 is less sure than the known error says. Those of linear gold(I) were 11 to 38% too small, and those of square-planar gold(III) up to 1.9 mm/s off, most of all where the measured one is near zero.", "At Mg and Ag, a coarser mesh of k-points may change the gradient by up to a quarter, or by 0.04 × 10²¹ V/m² where it is small."]}, "run_times": {"this_property": ["r²SCAN single point with electric field gradients (6 atoms, 3,888 k-points): 55 s on 4 vCPUs (Intel Xeon).", "r²SCAN single point with electric field gradients on a coarser k-mesh as a check (6 atoms, 1,800 k-points): 22 s on 4 vCPUs (Intel Xeon).", "r²SCAN single point (6 atoms, 864 k-points): 18 s on 4 vCPUs (AMD EPYC).", "Together these used 6.3 vCPU-minutes."]}}